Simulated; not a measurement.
{"formula": "Ba5Ag4Zn", "space_group": "P4/mmm", "property": "Bader charges", "method": {"name": "r²SCAN, with Bader's analysis of the density", "program": "our DFT code", "known_error": "In our tests on over 100 crystals, our DFT code's and VASP's mean charges of an element differed by 0.01 e in the median, and by about 0.3 e at most, in perchlorates, where our DFT code's match a calculation with all the electrons."}, "notes": ["Sites are numbered by element in the order of the structure's list, and are given only where an element's atoms differ by 0.05 e or more.", "A Bader charge is not an oxidation state: in a salt it's usually smaller, and in an alloy it also counts how the atoms share the space.", "Our own script averages the atoms' charges, and gives any maximum of the density on a bond between two like atoms of a non-metal or metalloid to those atoms.", "Electrons between the atoms, as in an electride, count as an atom's unless the density has a maximum there."], "values": {"mean_charges_e": {"Ba": 1.12, "Ag": -1.13, "Zn": -1.08}, "charges_of_unlike_sites_e": {"Ba1": 1.14, "Ba2": 1.14, "Ba3": 1.09}, "mean_basin_volumes_Å3": {"Ba": 30.4, "Ag": 37.8, "Zn": 36.2}}, "structure": {"cell": {"a": 4.08, "c": 20.395}, "sites": [["Ba", "1a", 0, 0, 0], ["Ba", "2g", 0, 0, 0.2001], ["Ba", "2g", 0, 0, 0.4014], ["Ag", "2h", 0.5, 0.5, 0.1003], ["Ag", "2h", 0.5, 0.5, 0.3], ["Zn", "1d", 0.5, 0.5, 0.5]], "relaxed_in": "r²SCAN", "starting_structure": "a calculated one from the Alexandria database"}, "ground_state": {"method": "r²SCAN", "program": "our DFT code", "energy_above_hull_meV_per_atom": 40, "magnetic_order": "none"}, "run_times": {"this_property": ["Our DFT code, r²SCAN single point with Bader charges (10 atoms, 288 k-points): 36 s on 4 vCPUs (AMD EPYC)."]}}